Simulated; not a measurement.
{"formula": "La2Ni4PdGa3", "space_group": "P-4m2", "property": "Bader charges", "method": {"name": "r²SCAN, with Bader's analysis of the density", "program": "our DFT code", "known_error": "In our tests on over 100 crystals, our DFT code's and VASP's mean charges of an element differed by 0.01 e in the median, and by about 0.3 e at most, in perchlorates, where our DFT code's match a calculation with all the electrons."}, "notes": ["Sites are numbered by element in the order of the structure's list, and are given only where an element's atoms differ by 0.05 e or more.", "A Bader charge is not an oxidation state: in a salt it's usually smaller, and in an alloy it also counts how the atoms share the space.", "Our own script averages the atoms' charges, and gives any maximum of the density on a bond between two like atoms of a non-metal or metalloid to those atoms.", "Electrons between the atoms, as in an electride, count as an atom's unless the density has a maximum there."], "caution": "The crystal's structure or ground state is in some doubt; see the notes after the results.", "structure": {"cell": {"a": 4.11, "c": 10.242}, "sites": [["La", "2g", 0, 0.5, 0.2512], ["Ni", "1a", 0, 0, 0], ["Ni", "1b", 0.5, 0.5, 0], ["Ni", "2g", 0, 0.5, 0.6446], ["Pd", "1c", 0.5, 0.5, 0.5], ["Ga", "1d", 0, 0, 0.5], ["Ga", "2g", 0, 0.5, 0.8813]], "relaxed_in": "r²SCAN", "starting_structure": "a calculated one from the Alexandria database"}, "values": {"mean_charges_e": {"La": 1.52, "Ni": -0.5, "Pd": -0.67, "Ga": -0.12}, "charges_of_unlike_sites_e": {"Ni1": -0.47, "Ni2": -0.47, "Ni3": -0.54, "Ga1": 0.0, "Ga2": -0.18}, "mean_basin_volumes_Å3": {"La": 21.0, "Ni": 15.6, "Pd": 19.5, "Ga": 16.3}}, "ground_state": {"method": "r²SCAN", "program": "our DFT code", "energy_above_hull_meV_per_atom": 69, "magnetic_order": "ferromagnetic", "kind_of_order_is_decided_in_this_method": false}, "notes_on_the_results": {"notes": ["The remaining notes are on the crystal's structure and ground state.", "The magnetic order is undecided, since the lowest states are too close to rank with confidence. DFT often gives a metal weak moments that the real one lacks, so this one's may not be real."]}, "run_times": {"this_property": ["Our DFT code, r²SCAN single point with Bader charges (10 atoms, 576 k-points, spin-polarised): 71 s on 16 vCPUs (AMD EPYC)."]}}